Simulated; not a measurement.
{"formula": "BaSi2", "space_group": "Pnma", "property": "Seebeck coefficient against doping and temperature", "of": {"carriers": "holes"}, "method": {"name": "Boltzmann equation at a constant relaxation time, on HSE06's bands with spin–orbit coupling, as our own script fitted them to its levels and r²SCAN's", "program": "The DFT code and BoltzTraP2 26.3.1", "known_error": "In our only tests with gaps over 1 eV in r²SCAN, on three oxides and TiCoSb, whose gaps reach 2.2 eV, it fell short of all 14 measured coefficients, typically by a third. Our checks add no k-points between the lines that a note describes, so a value can occasionally be off by several times what they show, above all where many bands cross near an edge, as in a supercell."}, "notes": ["Each mass is that of one parabolic band with as many holes and the same conductivity or Seebeck coefficient.", "The values without an axis are for grains of all orientations side by side.", "While one sign of carrier conducts, the coefficient depends on how the relaxation time changes with energy, and not on its length. The second set of values has scattering in proportion to the density of states, which in doped crystals missed measurements by more, nearly always falling short, and sometimes had the wrong sign.", "The highest power factor is sought among the dopings of 10¹⁷ to 10²¹ per cm³ that give the coefficient the carriers' own sign, and leave the Fermi level within 0.5 eV of the gap.", "Doping only moves the Fermi level in the static crystal's bands, which is crude at 10²¹ per cm³. Phonon drag and polarons are left out, and whether the crystal can be so doped or so heated isn't calculated."], "caution": "Some of these results are doubtful; see the notes after them.", "structure": {"cell": {"a": 9.019, "b": 6.762, "c": 11.604}, "sites": [["Ba", "4c", 0.0142, 0.25, 0.1922], ["Ba", "4c", 0.3418, 0.25, 0.9047], ["Si", "4c", 0.1981, 0.25, 0.4668], ["Si", "4c", 0.4141, 0.25, 0.5897], ["Si", "8d", 0.1948, 0.0733, 0.6446]], "relaxed_in": "r²SCAN", "starting_structure": "a measured one from the Crystallography Open Database"}, "values": {"net_doping_per_cm3": [1e+18, 1e+19, 1e+20, 1e+21], "seebeck_coefficient_microvolt_per_K": {"300 K": [476, 282, 117, 49], "600 K": [594, 398, 214, 79], "900 K": [652, 466, 274, 107]}, "seebeck_coefficient_with_scattering_by_density_of_states_microvolt_per_K": {"300 K": [417, 223, 54, -20], "600 K": [511, 314, 125, -7], "900 K": [571, 379, 185, 24]}, "seebeck_coefficient_by_axis_microvolt_per_K": {"a": {"300 K": [480, 286, 125, 65], "600 K": [611, 414, 233, 98], "900 K": [677, 484, 291, 119]}, "b": {"300 K": [471, 276, 104, 33], "600 K": [571, 374, 187, 48], "900 K": [610, 441, 249, 90]}, "c": {"300 K": [474, 279, 113, 6], "600 K": [575, 378, 190, 30], "900 K": [614, 436, 242, 69]}}, "conductivity_over_relaxation_time_1e18_per_ohm_m_s": {"300 K": [0.048, 0.47, 4.0, 18], "600 K": [0.031, 0.31, 2.8, 15], "900 K": [0.021, 0.21, 1.9, 13]}, "conductivity_over_relaxation_time_by_axis_1e18_per_ohm_m_s": {"a": {"300 K": [0.074, 0.73, 6.3, 36], "600 K": [0.053, 0.52, 4.8, 32], "900 K": [0.039, 0.38, 3.6, 27]}, "b": {"300 K": [0.033, 0.33, 2.7, 8.6], "600 K": [0.02, 0.19, 1.7, 6.9], "900 K": [0.012, 0.12, 1.1, 5.7]}, "c": {"300 K": [0.035, 0.35, 2.9, 9.7], "600 K": [0.022, 0.21, 1.8, 7.5], "900 K": [0.013, 0.13, 1.2, 5.9]}}, "undoped_seebeck_coefficient_microvolt_per_K": {"600 K": null, "900 K": null}, "undoped_seebeck_coefficient_with_scattering_by_density_of_states_microvolt_per_K": {"600 K": 329, "900 K": 196}, "undoped_seebeck_coefficient_by_axis_microvolt_per_K": {"a": {"600 K": 608, "900 K": 400}, "b": {"600 K": -449, "900 K": -478}, "c": {"600 K": null, "900 K": null}}, "undoped_conductivity_over_relaxation_time_1e18_per_ohm_m_s": {"600 K": 3e-05, "900 K": 0.0034}, "undoped_conductivity_over_relaxation_time_by_axis_1e18_per_ohm_m_s": {"a": {"600 K": 3.4e-05, "900 K": 0.004}, "b": {"600 K": 2.7e-05, "900 K": 0.0033}, "c": {"600 K": 2.7e-05, "900 K": null}}, "undoped_carriers_of_each_sign_per_cm3": {"600 K": 480000000000000.0, "900 K": 7.6e+16}, "fermi_level_below_the_valence_band_top_eV": {"300 K": [-0.08, -0.02, 0.07, 0.21], "600 K": [-0.23, -0.11, 0.02, 0.19], "900 K": [-0.42, -0.24, -0.06, 0.16]}, "conductivity_mass_in_electron_masses": {"300 K": [0.59, 0.6, 0.71, 1.5], "600 K": [0.9, 0.91, 1.0, 1.8], "900 K": [1.3, 1.4, 1.4, 2.2]}, "seebeck_mass_in_electron_masses": {"300 K": [0.88, 0.88, 0.94, 1.7], "600 K": [1.1, 1.1, 1.2, 1.4], "900 K": [1.2, 1.3, 1.3, 1.3]}, "highest_power_factor_over_relaxation_time_1e10_W_per_m_K2_s": {"300 K": 5.6, "600 K": 14, "900 K": 19}, "doping_at_that_power_factor_per_cm3": {"300 K": 7e+19, "600 K": 3e+20, "900 K": 4e+20}, "seebeck_coefficient_at_that_power_factor_microvolt_per_K": {"300 K": 140, "600 K": 152, "900 K": 175}, "gap_of_these_bands_eV": 1.28}, "ground_state": {"method": "r²SCAN", "program": "dft", "energy_above_hull_meV_per_atom": 0, "magnetic_order": "none"}, "notes_on_the_results": {"notes": ["The bands are r²SCAN's, corrected by a fit to HSE06's own levels at 35 k-points. Near the edges the fit misses a point that is left out of it by about 2 meV, on average.", "The bands have a gap of 1.28 eV, against a gap of 1.03 eV in r²SCAN with spin–orbit coupling.", "Within 0.3 eV of their top, the valence bands have maxima at a point near k = (0, 0.32, 0) (2 valleys) and at a point near k = (0, 0.15, 0) (2 valleys, 0.17 eV lower). Here k is in the reciprocal axes of the conventional cell. Valleys with a barrier of under 15 meV between them count as one. Where two bands cross, the interpolation can make the crossing look like a valley.", "The sums count the calculated bands' states within 1.2 eV of the band edges, with BoltzTraP2's limit on the Fermi function's argument (fd._FD_XMAX) set to 60. For the second set, our script finds the mean squared velocity at each energy in bins of 0.005 meV, on up to eight randomly shifted k-meshes.", "BoltzTraP2 interpolated the bands from 411 k-points that symmetry leaves distinct, and misses further points near the edges by about 4 meV. The crystal's lattice planes lie up to 11.6 Å apart, so each k-point near a band edge was put on a line of 12 across the zone, at right angles to those planes. As a check, the sums were repeated with lines of half as many, and with a Fourier series that is smoother from one line to the next, each time with other random shifts. That changes the given tables of Seebeck coefficients and conductivities by 5% or less, with a coefficient's size taken as at least 86 μV/K and at most 500. Any that it changes by over 5%, or doesn't give, is null, as is an axis's coefficient wherever its conductivity is. So is any mass or power factor that rests on one, or itself changes by over 10%, or whose best doping isn't settled.", "The undoped crystal's own electrons and holes change the coefficient by 10 μV/K or more up to 10¹⁸ per cm³ at 900 K, and the second set's often at heavier doping and lower temperature too. Those values hang on the gap, and on giving electrons and holes the same relaxation time.", "The undoped values hang on the gap, and the coefficient above all on the assumption that electrons and holes have the same relaxation time. At 600 and 900 K they hold only for a perfect crystal, since a real one's defects can outnumber so few carriers. At 300 K so few carriers cross the gap that they aren't given.", "The remaining notes are on the crystal's structure and ground state.", "The crystal's relaxation moved far from the starting structure.", "At its size, the gap in r²SCAN is typically 20 to 40% too narrow, by our tests, and can be under half the real one."]}, "run_times": {"this_property": ["r²SCAN+SOC single point with band energies, 9 runs (24 atoms, 18 k-points): from 14 s (bands at 2 k-points) to 4.9 min (bands at 83 k-points) on 16 vCPUs, summing to 16 min.", "Gaussian-process model of a hybrid's correction to the bands, 3 runs: 1 to 2 s each on 4 vCPUs (AMD EPYC), summing to 4 s.", "HSE06+SOC single point with band energies, 3 runs (24 atoms, 8 k-points, light settings): from 3.4 min (bands at 9 k-points) to 4.0 min (bands at 12 k-points) on 32 vCPUs (AMD EPYC), summing to 11 min.", "BoltzTraP2, band interpolation and Boltzmann transport, 3 runs (24 atoms, 22 bands): from 19 s to 32 s (both of those: 411 irreducible k-points) on 4 vCPUs (AMD EPYC), summing to 75 s.", "BoltzTraP2, band interpolation and search for valleys (24 atoms, 22 bands, 168 irreducible k-points): 7 s on 4 vCPUs (AMD EPYC).", "Together these used 10 vCPU-hours."]}}